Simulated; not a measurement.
{"formula": "Y2Sc4Si3O2", "space_group": "I4/mmm", "property": "plasma frequency and Fermi velocity", "method": {"name": "r²SCAN", "program": "The DFT code and BoltzTraP2 26.3.1", "known_error": "In our tests on 28 metals, its plasma frequencies missed the measured ones by 13% in the median and were mostly too high, most of all in the magnets Fe and FeSn, at 1.7 and 2.6 times the measured."}, "notes": ["BoltzTraP2 interpolated the bands from 244 irreducible k-points. The sums over the Fermi surface are at 300 K, without spin–orbit coupling. The plasma frequency is Drude's, unscreened. All electrons are taken to have one mean free path λ, which isn't calculated. Correlations that make electrons heavier are left out.", "These are the figures of the magnetic order that is given, and can change much with that order."], "caution": "The crystal's structure or ground state is in some doubt; see the notes after the results.", "structure": {"cell": {"a": 4.245, "c": 22.731}, "sites": [["Y", "4e", 0, 0, 0.3047], ["Sc", "8g", 0, 0.5, 0.0786], ["Si", "2a", 0, 0, 0], ["Si", "4e", 0, 0, 0.1705], ["O", "4e", 0, 0, 0.4102]], "relaxed_in": "r²SCAN", "starting_structure": "a calculated one from the Alexandria database"}, "values": {"plasma_frequency_eV": 2.07, "rms_fermi_velocity_1e5_m_per_s": 2.58, "resistivity_times_mean_free_path_1e-16_ohm_m2": 32.6, "lowest_plasma_frequency_eV": 1.24, "highest_plasma_frequency_eV": 2.38, "resistivity_times_mean_free_path_along_best_axis_1e-16_ohm_m2": 24.8, "resistivity_times_mean_free_path_along_worst_axis_1e-16_ohm_m2": 87.7, "spin_polarisation_of_current_percent": 16}, "ground_state": {"method": "r²SCAN", "program": "dft", "energy_above_hull_meV_per_atom": 23, "magnetic_order": "ferromagnetic", "kind_of_order_is_decided_in_this_method": false}, "notes_on_the_results": {"notes": ["The plasma frequency is 2.38 eV in the ab plane and 1.24 along c, with a root mean square of 2.07.", "The resistivity times λ is 24.8 × 10⁻¹⁶ Ω m² in the ab plane and 87.7 along c, with a harmonic mean of 32.6.", "The mean plasma frequency is 1.58 eV for the majority spin and 1.34 eV for the minority spin, which add in squares. In these sums the two spins have 0.24 and 0.21 states per eV and atom, with root-mean-square velocities of 2.69 and 2.46 × 10⁵ m/s. With one relaxation time, the current's spin polarisation is 16%, in favour of the majority spin.", "The remaining notes are on the crystal's structure and ground state.", "The magnetic order is undecided, since no order with opposed spins was tried. DFT often gives a metal weak moments that the real one lacks, so this one's may not be real."]}, "run_times": {"this_property": ["r²SCAN single point with band energies, 5 runs (11 atoms, 512 k-points, spin-polarised): from 17 s (bands at 51 k-points) to 40 s (bands at 320 k-points) on 16 vCPUs (AMD EPYC), summing to 2.3 min.", "BoltzTraP2, band interpolation and Boltzmann transport, 3 runs (11 atoms, 11 bands): from 4 s (51 irreducible k-points) to 5 s (244 irreducible k-points) on 4 vCPUs (AMD EPYC), summing to 13 s.", "Together these used 37 vCPU-minutes."]}}